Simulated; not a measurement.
{"formula": "KNa3Cl4", "space_group": "Cmmm", "property": "band gap", "method": {"name": "HSE06, without phonons or spin–orbit coupling, but for the values that name the coupling", "program": "dft"}, "structure": {"cell": {"a": 8.171, "b": 11.512, "c": 4.052}, "sites": [["K", "2a", 0, 0, 0], ["Na", "2b", 0.5, 0, 0], ["Na", "4f", 0.25, 0.25, 0.5], ["Cl", "4h", 0.2697, 0, 0.5], ["Cl", "4i", 0, 0.2593, 0]], "relaxed_in": "r²SCAN+rVV10", "starting_structure": "a calculated one from the Alexandria database"}, "values": {"band_gap_eV": 6.44, "gap_type": "direct", "valence_top_at": "Γ", "conduction_bottom_at": "Γ", "least_direct_gap_eV": 6.44, "band_gap_with_spin_orbit_eV": 6.4}, "ground_state": {"method": "r²SCAN+rVV10", "program": "dft", "energy_above_hull_meV_per_atom": 25, "band_gap_eV": 5.74, "magnetic_order": "none"}, "notes_on_the_results": {"notes": ["The gap with spin–orbit coupling is HSE06's, less the 0.04 eV that the coupling takes from the gap in r²SCAN on this structure."], "on_the_method": {"known_error": "In our tests on 19 halides to which it gave over 6 eV, HSE06 was 2 eV narrower than the measured gap on average."}}, "run_times": {"this_property": ["HSE06 single point with band energies (8 atoms, 45 k-points, bands at 5 k-points): 10 s on 16 vCPUs (Intel Xeon).", "r²SCAN single point, 2 runs (8 atoms): 6 s (54 k-points) and 10 s (224 k-points) on 4 vCPUs (Intel Xeon).", "r²SCAN single point with band energies, 2 runs (8 atoms, 54 k-points): 5 s (bands at 4 k-points) and 13 s (bands at 76 k-points) on 4 vCPUs (Intel Xeon).", "r²SCAN+SOC single point with band energies (8 atoms, 54 k-points, with a search for the band edges over many further k-points): 6 s on 16 vCPUs (Intel Xeon).", "Together these used 6.5 vCPU-minutes.", "Of these, the runs added for a study of the band edges with spin–orbit coupling (methods run: r²SCAN, r²SCAN+SOC) used 3.9 vCPU-minutes.", "A calculation may also rest on runs that weren't added for it."]}}